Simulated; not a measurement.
{"reaction": "SiCl4(AsH3) → SiCl4 + AsH3", "what": "Loss of AsH3 from (arsine)tetrachlorosilicon as a neutral molecule, in the gas", "ligands": {"AsH3": "arsine"}, "about": "Each species is calculated as one uncharged molecule in vacuum, in its lowest form found, whatever its form in a real solid, liquid or vapour. Molecules are chosen to fill series, and some have never been made.", "series": ["Loss of AsH3 from MCl4(AsH3) as a neutral molecule, in the gas", "Loss of L from SiCl4L as a neutral molecule, in the gas"], "method": {"program": "The DFT code, in Gaussian basis sets, with all electrons and scalar relativity (X2C).", "structures": "Shapes, conformers and spins were searched with the learned potential OrbMol-v2. The lowest few of each spin were then relaxed in PBE0-D3(BJ), which also gave the harmonic vibrations. That used x2c-TZVPPall on C and H, and the energies' basis on other atoms.", "energies": "Single points on those structures, each with a search for lower electronic states, in x2c-TZVPPall (quadruple zeta from K on) with added diffuse functions, and with no counterpoise correction. Open shells are unrestricted, and so is a singlet where that lowers it. Each species has the spin that is lowest in ωB97M-V, which is the main method. ωB97M(2) is a double hybrid.", "CCSD(T)": "On restricted Hartree–Fock orbitals, in x2c-TZVPPall, plus MP2's change on going to x2c-QZVPPall with added diffuse functions. Hf to Hg instead have cc-pwCVTZ-PP and cc-pwCVQZ-PP, with core potentials. The valence is correlated, with any shells just under it, and the rest is frozen. It isn't extrapolated to a complete basis.", "thermal_terms": "An ideal gas at 1 bar, of rigid rotors with PBE0-D3(BJ)'s unscaled harmonic vibrations. The entropy of modes under about 100 cm⁻¹ is damped by Grimme's formula. Only one conformer counts, so entropies and free energies of floppy molecules are rough. All the methods share these terms, and the spin–orbit shift.", "charges_and_bond_orders": "Intrinsic charges and spin populations come from the DFT code's own form of intrinsic atomic orbitals, and bond orders are Wiberg–Mayer indices in similar orbitals.", "spin_orbit_coupling": "Only degenerate radicals' first-order lowering is counted, from their PBE0 orbitals, or for a free atom from the DFT code's built-in PBE atom."}, "check_against_measurements": "This reaction counts as unchecked, as the check had too few cases like it. On 25 measured binding enthalpies of neutral ligands (mostly CO on transition metals, and amines and ethers on group 13), ωB97M-V is off by a mean of 13 kJ/mol (12%), and misses the marks that were set beforehand.", "check_of_the_search": "Of 139 random reactions that were searched again, with 2.5 times the effort and other random starts, 0 of 263 species and 2 of 32 saddles came out over 4 kJ/mol lower. The largest fall in a barrier was 41 kJ/mol (13%). The reaction enthalpies moved by a mean of 0.1 kJ/mol (0.04%). That leaves out 1 whose repeat hadn't ended.", "products_less_reactants": {"enthalpy_at_298_K_kJ_per_mol": {"ωB97M-V": 3.1, "PBE0-D3(BJ)": 4.3, "r²SCAN-D4": 1.8, "ωB97M(2)": 2.2, "CCSD(T)": 2.6}, "agreement": "The 5 values leave its sign open, as at least one is within 4 kJ/mol of zero. They span 2 kJ/mol.", "its_parts_kJ_per_mol": {"ωB97M-V electronic energy": 8.2, "spin–orbit shift": 0.0, "PBE0-D3(BJ) zero-point energy": -1.9, "heating to 298 K": -3.2}, "PBE0-D3(BJ)_entropy_at_298_K_J_per_mol_K": 86, "ωB97M-V_Gibbs_energy_at_1_bar_kJ_per_mol": {"298 K": -23, "500 K": -44, "700 K": -67}, "D3(BJ)_dispersion's_part_of_PBE0's_value_kJ_per_mol": 9.1}, "the_broken_bond_in_PBE0-D3(BJ)": {"ligand": "AsH3", "binds": "not bonded to the centre", "distances_Å": {"Si–As": 4.204}, "bond_order": 0.0, "ligand's_intrinsic_charge_e": -0.01, "ligand's_Bader_charge_e": 0.0, "electronic_energy_to_part_the_unrelaxed_fragments_kJ_per_mol": 9, "their_relaxation_afterwards_kJ_per_mol": {"the rest": 0, "the ligand": 0}}, "ceilings_on_the_rate": {"method": "A rough ceiling, as no path was searched: the equilibrium constant, times the rate at which the two products would rejoin if every collision of hard spheres 5 Å across did so, and at most kT/h. A barrier to rejoining, a change of spin or the need to line up makes the real rate lower, perhaps by powers of ten. It's the forward rate alone, in the high-pressure limit, so a small molecule at a reactor's pressure can be far slower, and a surface far faster. The rates aren't checked against measurements, and an error of 10 kJ/mol changes one 8-fold at 300 °C. The methods share their entropies, whose error can be tenfold too, and isn't in the spread.", "200 °C": "In every method it's at the cap that kT/h sets, 10^13.0 per s, so the energies don't limit it.", "300 °C": "In every method it's at the cap that kT/h sets, 10^13.1 per s, so the energies don't limit it.", "400 °C": "In every method it's at the cap that kT/h sets, 10^13.1 per s, so the energies don't limit it."}, "species": [{"species": "SiCl4(AsH3)", "name": "(arsine)tetrachlorosilicon", "formula": "H3AsCl4Si", "spin": "singlet", "starts_relaxed": {"by the learned potential": 32, "by DFT, until clearly higher": 5}, "in_PBE0-D3(BJ)": {"bonds_to_the_centre": [{"ligand": "Cl", "count": 4, "distances_Å": {"Si–Cl": 2.021}, "bond_order": 0.91, "relaxed_force_constant_N_per_m": 307, "ligand's_intrinsic_charge_e": -0.28}, {"ligand": "AsH3", "count": 1, "binds": "not bonded to the centre", "distances_Å": {"Si–As": 4.204}, "bond_order": 0.0, "ligand's_intrinsic_charge_e": -0.01}], "angles_degrees": {"Cl–Si–Cl": [109, 110]}, "centre's_charge_e": {"intrinsic": 1.13, "Bader": 2.96}, "dipole_moment_D": 0.16, "highest_filled_level_eV": -7.87, "orbital_gap_eV": 6.98, "zero_point_energy_kJ_per_mol": 78.4, "entropy_at_298_K_J_per_mol_K": 468, "strongest_harmonic_infrared_bands_[cm⁻¹,km/mol]": [[618, 500], [922, 23], [1014, 22], [2197, 97], [2215, 187]], "atoms_Å": "Si 0.000 0.000 0.000; Cl 1.835 -0.800 0.283; Cl -1.171 -1.310 -0.996; Cl -0.831 0.420 1.795; Cl 0.167 1.711 -1.070; As 1.935 -0.258 -3.723; H 1.415 0.987 -4.418; H 2.913 -0.544 -4.849; H 2.969 0.540 -2.952"}}, {"species": "SiCl4", "name": "silicon tetrachloride", "formula": "Cl4Si", "spin": "singlet", "starts_relaxed": {"by the learned potential": 16, "by DFT, until clearly higher": 3}, "in_PBE0-D3(BJ)": {"bonds_to_the_centre": [{"ligand": "Cl", "count": 4, "distances_Å": {"Si–Cl": 2.022}, "bond_order": 0.91, "relaxed_force_constant_N_per_m": 307, "ligand's_intrinsic_charge_e": -0.28}], "angles_degrees": {"Cl–Si–Cl": [109, 110]}, "centre's_charge_e": {"intrinsic": 1.13, "Bader": 2.96}, "dipole_moment_D": 0.0, "highest_filled_level_eV": -9.56, "orbital_gap_eV": 8.68, "zero_point_energy_kJ_per_mol": 19.2, "entropy_at_298_K_J_per_mol_K": 332, "strongest_harmonic_infrared_bands_[cm⁻¹,km/mol]": [[216, 16], [619, 517]], "atoms_Å": "Si 0.000 0.000 0.000; Cl 1.470 -1.113 -0.829; Cl 0.622 1.916 0.169; Cl -0.445 -0.730 1.832; Cl -1.647 -0.074 -1.170"}}, {"species": "AsH3", "name": "arsine", "formula": "H3As", "smiles": "[AsH3]", "spin": "singlet"}], "notes_on_the_results": {"remarks": ["In the lowest form found, AsH3 is only loosely held, over 1.3 times the sum of the covalent radii from the centre."]}, "run_times": ["search over shapes, conformers and spins, with the learned potential OrbMol-v2, 3 runs (4 to 9 atoms): 17 to 48 s each on 4 vCPUs (AMD EPYC, Intel Xeon).", "PBE0-D3(BJ) relaxations and vibrations, in the DFT code, 3 runs (4 to 9 atoms): 25 to 601 s each on 4 vCPUs (AMD EPYC).", "single points in four functionals, with PBE0's charges and bond orders, in the DFT code, 3 runs (4 to 9 atoms): 11 to 77 s each on 4 vCPUs (AMD EPYC).", "CCSD(T) in a triple-zeta basis, and MP2 in a quadruple-zeta one, in the DFT code (9 atoms): 77 s on 16 vCPUs (AMD EPYC).", "CCSD(T) in a triple-zeta basis, and MP2 in a quadruple-zeta one, in the DFT code (5 atoms): 15 s on 8 vCPUs (AMD EPYC).", "CCSD(T) in a triple-zeta basis, and MP2 in a quadruple-zeta one, in the DFT code (4 atoms): 5 s on 4 vCPUs (AMD EPYC).", "PBE0-D3(BJ) single points of the two unrelaxed fragments, in the DFT code (5 atoms): 7 s on 4 vCPUs (AMD EPYC)."]}